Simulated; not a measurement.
{"formula": "TiS2", "space_group": "Fd-3m", "property": "effective masses", "method": {"name": "HSE06 with spin–orbit coupling and without phonons, as the bare bands' conductivity masses, averaged over each edge's carriers at 300 K", "program": "dft"}, "notes": ["The remaining notes are on the crystal's structure and ground state.", "A real form can lie above another if it is made at high pressure or temperature. DFT can also misrank two forms, as r²SCAN puts rutile above anatase, and hcp Co above bcc."], "caution": "Some of these results are doubtful; see the notes after them.", "values": {"electron_mass_mₑ": 0.31, "electron_density_of_states_mass_mₑ": 0.43, "effective_density_of_conduction_states_at_300_K_per_cm3": 7e+18, "hole_mass_mₑ": 0.42, "hole_density_of_states_mass_mₑ": 0.54, "effective_density_of_valence_states_at_300_K_per_cm3": 1e+19}, "measured": ["Measured on TiS2 (C6 (CdI2 type), P-3m1): electron mass 1.5 m_e (9e+20 carriers per cm³, 298 K, n-type, slightly Ti-rich).", "Measured on TiS2 (C6, P-3m1): electron mass 1.5 m_e (single crystal, 9e+20 carriers per cm³, 298 K, n-type, Ti-rich)."], "structure": {"origin_choice": 2, "cell": {"a": 9.813}, "sites": [["Ti", "16c", 0, 0, 0], ["S", "32e", 0.2473, 0.2473, 0.2473]], "relaxed_in": "r²SCAN", "starting_structure": "a calculated one from the Materials Project"}, "ground_state": {"method": "r²SCAN", "program": "dft", "energy_above_hull_meV_per_atom": 17, "magnetic_order": "none"}, "notes_on_the_results": {"notes": ["Electrons at 300 K, from the DFT code's levels in HSE06, with spin–orbit coupling. The sums are on a k-mesh of 16,384 points, which is filled where there are carriers. HSE06's levels were found at 24 distinct points, and give a gap of 0.21 eV. The electrons lie in one valley at Γ.", "Over all their valleys, the conductivity mass is 0.31 mₑ in all directions. The density-of-states mass is 0.43 mₑ, and so the complexity factor is 1.6, which is that mass over the conductivity mass's harmonic mean in all three directions, both unrounded, to the power 3/2. Somewhere among the calculated states within 0.1 eV of the edge, the band meets the next.", "The least direct gap is only 0.21 eV. Light masses often go nearly as that gap, and then share HSE06's error in it. Their mean at 300 K can be well above the mass at the edge itself.", "Holes at 300 K, from the DFT code's levels in HSE06, with spin–orbit coupling. The sums are on a k-mesh of 23,328 points, which is filled where there are carriers. HSE06's levels were found at 46 distinct points, and give a gap of 0.21 eV. The holes lie in one valley at Γ.", "Over all their valleys, the conductivity mass is 0.42 mₑ in all directions. The density-of-states mass is 0.54 mₑ, and so the complexity factor is 1.5, which is that mass over the conductivity mass's harmonic mean in all three directions, both unrounded, to the power 3/2. Somewhere among the calculated states within 0.1 eV of the edge, the band meets the next.", "The remaining notes are on the crystal's structure and ground state.", "The crystal lies 17 meV per atom above another structure of this formula, one from the Materials Project in space group P-3m1.", "The ground state's bands, in r²SCAN, touch or overlap only slightly, and that functional can close a real gap."], "on_the_method": {"known_error": "We have no test on so narrow a gap, and in our tests on 15 crystals without moments and with gaps over 1 eV, HSE06's electron masses were typically 10% from the measured ones, while holes' are less sure."}}, "run_times": {"this_property": ["HSE06 single point with band energies, 2 runs (12 atoms, 4×4×4 k-mesh): 31 s (bands at 1 k-point) and 43 s (bands at 2 k-points) on 16 vCPUs (AMD EPYC).", "HSE06 single point (12 atoms, 4×4×4 k-mesh): 33 s on 16 vCPUs (Intel Xeon).", "r²SCAN single point with band energies, 2 runs (12 atoms, 3×3×3 k-mesh, bands at 19 k-points): 8 to 9 s each on 4 vCPUs.", "HSE06+SOC single point with band energies, 14 runs (12 atoms, 3×3×3 k-mesh): from 2.1 min (bands at 2 k-points) to 11 min (bands at 13 k-points) on 16 vCPUs, summing to 66 min.", "Together these used 18 vCPU-hours."]}}